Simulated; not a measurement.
{"formula": "Nd2Ti2O7", "space_group": "P2_1", "property": "the electronic and static permittivities, Born charges and optical vibrations at Γ", "method": {"name": "the dielectric response, starting from the crystal as relaxed in PBE+D3", "program": "our DFT code", "run_in": "PBE+D3", "as_run": ["Our DFT code calculated the response to a field and the vibrations at Γ by perturbation theory in PBE+D3, for the relaxed crystal."], "by_quantity": ["birefringence: PBE+D3, of the electrons alone, at long wavelengths; in size", "refractive index: PBE+D3, of the electrons alone, at long wavelengths"], "in_general": "Perturbation theory gives the electronic permittivity and, except in most magnets, the Born charges. Where it can't take the ground state's functional, another stands in. Harmonic vibrations give the ions' part. Against measurements, r²SCAN's electronic permittivity was typically 5% off (HSE06's 2%), at worst 31% high or 66% low, and the top frequency 3%. Across 120 crystals, r²SCAN's static permittivity was typically 4% off below 20, and 21% above. Our DFT code gives the electrons' response and force constants. A repeat uses VASP. Our own scripts take slopes where runs give only forces or Berry phases, impose symmetry and sum rules, find the modes, and apply Gonze and Lee's formulas.", "caveats": ["Our PAW files hold the 4f electrons of Nd in the core, as those of a trivalent ion, so its 4f moments and levels are left out unless a method treats that shell by name."]}, "notes": ["Our DFT code calculated the response to a field and the vibrations at Γ by perturbation theory in PBE+D3, for the relaxed crystal."], "structure": {"cell": {"a": 7.669, "b": 5.488, "c": 13.121, "beta": 98.5}, "sites": [["Nd", "2a", 0.145, 0, 0.0713], ["Nd", "2a", 0.2297, 0.6001, 0.4118], ["Nd", "2a", 0.2818, 0.1122, 0.6222], ["Nd", "2a", 0.351, 0.5716, 0.8825], ["Ti", "2a", 0.0317, 0.5955, 0.6204], ["Ti", "2a", 0.0722, 0.0698, 0.8206], ["Ti", "2a", 0.4144, 0.5618, 0.1739], ["Ti", "2a", 0.4715, 0.0974, 0.377], ["O", "2a", 0.0213, 0.915, 0.6827], ["O", "2a", 0.0445, 0.3374, 0.5202], ["O", "2a", 0.0769, 0.8012, 0.9059], ["O", "2a", 0.1184, 0.4025, 0.7288], ["O", "2a", 0.1314, 0.287, 0.9291], ["O", "2a", 0.174, 0.665, 0.1947], ["O", "2a", 0.2223, 0.0426, 0.3892], ["O", "2a", 0.273, 0.6892, 0.5923], ["O", "2a", 0.3274, 0.0027, 0.8064], ["O", "2a", 0.372, 0.2779, 0.112], ["O", "2a", 0.41, 0.7701, 0.0576], ["O", "2a", 0.4315, 0.4185, 0.3188], ["O", "2a", 0.4663, 0.3385, 0.5219], ["O", "2a", 0.4961, 0.406, 0.7317]], "relaxed_in": "PBE+D3", "starting_structure": "a measured one from the Crystallography Open Database"}, "values": {"electronic_permittivity": 5.51, "static_permittivity": 38.7, "refractive_index": 2.347, "birefringence": 0.118, "lowest_optical_vibration_at_Γ_in_cm⁻¹": 60, "highest_vibration_at_Γ_without_the_longitudinal_shift_in_cm⁻¹": 798, "highest_vibration_at_Γ_with_the_longitudinal_shift_in_cm⁻¹": 828}, "notes_on_the_results": {"notes": ["Electronic permittivity ε∞, with the ions held: 5.64 along b, and from 5.17 to 5.71 in the plane of a and c, with a mean of 5.51. Well below the gap and above the vibrations, the mean gives a refractive index of 2.347, and the birefringence is 0.118.", "Born charges in e, as means over directions, with their range over an element's sites: Nd +3.91 to +4.36, Ti +5.42 to +5.58, O −3.00 to −2.53.", "Static permittivity, with the ions free and the cell held: 34.7 along b, and from 25.9 to 55.5 in the plane of a and c, with a mean of 38.7. Of the 33.2 that the ions add to the mean, 4.52 comes from the vibration at 206 cm⁻¹ (kinetic energy 53% O, 34% Ti and 13% Nd). The lowest vibration that adds 0.1 or more is at 60 cm⁻¹ (74% Nd, 14% O and 12% Ti), and adds 1.49. The polar vibrations' mean frequency, weighted by what each adds and taken over inverse squares, is 140 cm⁻¹.", "Optical vibrations at Γ, without the longitudinal shift, run from 60 to 798 cm⁻¹, and number 129. The lowest one's kinetic energy is 74% Nd, 14% O and 12% Ti, and the highest one's 86% O and 14% Ti. With the field that a long polar wave brings, the highest frequency in any direction is 828 cm⁻¹."]}, "run_times": {"this_calculation": ["Our DFT code, PBE+D3 DFPT Γ-point phonons, permittivity and Born charges with their ground state (44 atoms, 32 k-points, 128-point k-mesh for the field's response in a reduced basis): 68 min on 16 vCPUs (AMD EPYC)."]}}